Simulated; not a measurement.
{"formula": "TiPdSn", "space_group": "F-43m", "property": "electronic permittivity and Born charges", "method": {"name": "HSE06 perturbation theory, with the ions held, on the structure from r²SCAN", "program": "dft", "known_error": "In our tests of HSE06 on 19 crystals without moments, the electronic permittivity was typically 2% from the measured one, and at worst 35% too low."}, "notes": ["The indices and the reflectance, at normal incidence, hold well below the gap and above the vibrations, and the polarisability is by Clausius and Mossotti's relation.", "The structure's stability wasn't tested in HSE06.", "The values leave out spin–orbit coupling.", "The remaining notes are on the crystal's structure and ground state.", "In an intermetallic compound, boride, carbide or silicide of a transition metal, the gap in r²SCAN can be too wide as well as too narrow."], "caution": "Some of these results are doubtful; see the notes after them.", "values": {"electronic_permittivity": 20.1, "refractive_index": 4.49, "principal_refractive_indices": [4.486, 4.486, 4.486], "birefringence": 0.0, "reflectance_below_the_gap": 0.404, "electronic_polarisability_Å3_per_formula_unit": 12.1, "electronic_permittivity_tensor": [[20.1, 0, 0], [0, 20.1, 0], [0, 0, 20.1]], "born_charges_e": [{"site": "Ti", "mean": 2.96}, {"site": "Pd", "mean": -3.94}, {"site": "Sn", "mean": 0.98}]}, "structure": {"cell": {"a": 6.17}, "sites": [["Ti", "4a", 0, 0, 0], ["Pd", "4c", 0.25, 0.25, 0.25], ["Sn", "4b", 0.5, 0.5, 0.5]], "relaxed_in": "r²SCAN", "starting_structure": "a calculated one from the Materials Project"}, "ground_state": {"method": "r²SCAN", "program": "dft", "energy_above_hull_meV_per_atom": 0, "magnetic_order": "none"}, "notes_on_the_results": {"notes": ["Where the gap without exact exchange is narrow or closed, as it is here, HSE06's electronic permittivity can be far off."]}, "run_times": {"this_property": ["HSE06 single point (3 atoms, 5×5×5 k-mesh): 10 s on 16 vCPUs (AMD EPYC).", "HSE06 DFPT permittivity and Born charges with their ground state (3 atoms, 5×5×5 k-mesh, further k-points of its own for the field's response): 18 s on 16 vCPUs (AMD EPYC).", "Together these used 7.5 vCPU-minutes."]}}